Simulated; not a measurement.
{"formula": "Cs3KTl2Br6", "space_group": "C2/m", "property": "effective masses", "method": {"name": "r²SCAN+rVV10 without spin–orbit coupling or phonons, as the bare bands' conductivity masses, averaged over each edge's carriers at 300 K", "program": "The DFT code and BoltzTraP2 26.3.1"}, "notes": ["A carrier's mass is the harmonic mean over directions.", "The distance to the next band is the least at one k-point, among the states within 0.1 eV of the edge.", "Spin–orbit coupling on its heavy atoms can change the masses markedly.", "Coordinates of k are in the reciprocal axes of the conventional cell.", "The remaining notes are on the crystal's structure and ground state.", "Without spin–orbit coupling, the gap in r²SCAN+rVV10 of a halide of Tl or Pb is typically about 10% too narrow.", "With spin–orbit coupling a gap in r²SCAN+rVV10 is usually too narrow, so it needn't be nearer the real one than the gap without."], "caution": "Some of these results are doubtful; see the notes after them.", "structure": {"cell": {"a": 8.433, "b": 14.591, "c": 8.456, "beta": 109.38}, "sites": [["Cs", "2a", 0, 0, 0], ["Cs", "4g", 0, 0.3306, 0], ["K", "2d", 0, 0.5, 0.5], ["Tl", "4h", 0, 0.1658, 0.5], ["Br", "4i", 0.2463, 0, 0.7266], ["Br", "8j", 0.2388, 0.3352, 0.7229]], "relaxed_in": "r²SCAN+rVV10", "starting_structure": "a calculated one from the Alexandria database"}, "values": {"electron_mass_mₑ": 0.63, "electron_masses_by_direction_mₑ": {"at 5° from a": 0.54, "along b": 0.55, "at 5° from the normal to the ab plane": 0.91}, "electron_density_of_states_mass_mₑ": 0.62, "effective_density_of_conduction_states_at_300_K_per_cm3": 1.2e+19, "conduction_bottom_at": "zone-boundary point k = (0, 0, 0.5)", "distance_to_the_next_conduction_band_eV": 1.07, "hole_mass_mₑ": 3.7, "hole_masses_by_direction_mₑ": {"at 13° from [10−1]": 2.1, "along b": 4.5, "at 13° from [101]": 8.3}, "hole_density_of_states_mass_mₑ": 5.5, "effective_density_of_valence_states_at_300_K_per_cm3": 3.2e+20, "valence_top_at": "near k = (0.1, 0, −0.21)", "distance_to_the_next_valence_band_eV": 0.01}, "ground_state": {"method": "r²SCAN+rVV10", "program": "dft", "energy_above_hull_meV_per_atom": 41, "magnetic_order": "none"}, "notes_on_the_results": {"on_the_method": {"known_error": "We have no test on bands as narrow as its holes', whose masses depend strongly on the functional, and whose real carriers often hop as small polarons."}}, "run_times": {"this_property": ["r²SCAN+rVV10 single point with band energies, 5 runs (12 atoms, 3×3×3 k-mesh): from 9 s (bands at 32 k-points) to 37 s (bands at 320 k-points) on 16 vCPUs, summing to 1.7 min.", "r²SCAN+rVV10 single point with band energies, 2 runs (12 atoms, 3×3×3 k-mesh): 12 s (bands at 5 k-points) and 12 s (bands at 1 k-point) on 4 vCPUs.", "BoltzTraP2, band interpolation and Boltzmann transport (12 atoms, 3 bands, 484 irreducible k-points): 9 s on 4 vCPUs (AMD EPYC).", "Together these used 29 vCPU-minutes."]}}